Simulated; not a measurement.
{"formula": "CdAsP", "space_group": "I2_12_12_1", "property": "point defect", "of": {"defect": "As vacancy"}, "method": {"name": "HSE06 supercell at one k-point, with the atoms held where r²SCAN left them after a search in PBEsol, and corrected for its size", "program": "VASP 6.6.1, with our DFT code for the band gap and the permittivities, and pydefect 0.10.1 for the correction"}, "notes": ["Charges from +3 to −1 were calculated, in a supercell of 48 atoms whose images lie 11.2 Å apart. There, at one mean-value k-point, away from Γ, VASP relaxed 14 defect structures with PBEsol, and then, with r²SCAN, the best at each charge that the defect held. A relaxation stops, often at its first step in the second functional, once it is predicted to gain under 4 meV more in the first or 8 meV in the second, and that gain is counted. One that runs out of steps may have up to 50 meV left. The size correction (after Kumagai and Oba) uses a static permittivity of 13.0 to 17.0 by axis.", "A shallow level's depth isn't the hybrid's own, since the model takes its mass and permittivity from the study in r²SCAN."], "values": {"host_band_gap_eV": 1.15, "stable_charges": [1, 0], "transition_levels": [{"charges": "+1/0", "above_valence_band_eV": 1.13, "below_conduction_band_eV": 0.01, "kind": "shallow donor"}]}, "structure": {"cell": {"a": 4.594, "b": 7.627, "c": 8.175}, "sites": [["Cd", "4a", 0.1351, 0, 0.25], ["As", "4b", 0.25, 0.5579, 0], ["P", "4c", 0, 0.25, 0.6711]], "relaxed_in": "r²SCAN", "starting_structure": "a calculated one from the Materials Project"}, "ground_state": {"method": "r²SCAN", "program": "our DFT code", "energy_above_hull_meV_per_atom": 30, "magnetic_order": "none"}, "notes_on_the_results": {"notes": ["VASP then ran HSE06 on three of the defect's structures and on the perfect cell, with the atoms held. Those are the states that were stable in r²SCAN or might become so, and the hybrid hasn't tested any other charge. The valence-band top is the perfect cell's highest level, moved by r²SCAN's step from its k-point to the true top, and the gap of 1.1 eV is HSE06's by our DFT code.", "As the Fermi level rises through the gap, the defect's charge goes from +1 to 0. (+1/0) is shallow: no deeper state of its electron was found, and a hydrogen-like model with a calculated band mass of 0.27 free-electron masses binds it by roughly 0.015 eV. No negative state was found to be stable in the gap (though the crossing (+1/−1) lies only 0.25 eV inside the conduction band).", "Counting from the valence-band top, the study from r²SCAN's energies, in the same gap, has (+1/0) shallow, about 0.015 eV from the conduction-band bottom by a hydrogen-like model.", "At a charge of +1, its 2 nearest P (at first 2.33 Å away) move about 0.6 Å inwards, and its 2 nearest Cd (at first 2.74 Å away) move about 0.4 Å outwards, and two P have formed a bond of 2.26 Å.", "The remaining notes are on the crystal's structure and ground state.", "At its size, the gap in r²SCAN is typically 20 to 40% too narrow, by our tests, and can be under half the real one."], "on_the_method": {"known_error": "This sort of defect wasn't checked systematically, but donors' levels deeper than 0.1 eV were 0.3 eV from measured ones on average, and anion vacancies' 0.5 eV."}}, "run_times": {"this_property": ["Our DFT code, r²SCAN single point (6 atoms, 75 k-points): 4 s on 4 vCPUs (AMD EPYC 9R45).", "Our DFT code, HSE06 single point with band energies (6 atoms, 144 k-points, bands at 2 k-points): 67 s on 16 vCPUs (Intel Xeon).", "Our DFT code, r²SCAN single point with band energies (6 atoms, 144 k-points, bands at 4 k-points): 5 s on 4 vCPUs (AMD EPYC).", "Our DFT code, r²SCAN DFPT Γ-point phonons, permittivity and Born charges with their ground state (6 atoms, 160 k-points, 640-point k-mesh for the density and further k-points of its own for the field's response): 50 s on 16 vCPUs (AMD EPYC).", "pydefect, finite-size charge corrections, 15 runs: 2 to 3 s each on 4 vCPUs (AMD EPYC), summing to 33 s.", "Its runs, timed or not, include those on the perfect crystal, and the semilocal search for the defect's structures."]}}